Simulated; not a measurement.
{"formula": "Nd3FeGaSe7", "space_group": "P6_3", "property": "a calculation that gave no result", "of": {"calculation": "a slab", "settings": {"faces": 3, "most_electrons": 3000, "hybrid_electrons": 1200, "states": true, "thickness": 12, "hybrid": true}, "face": "(0 0 0 1)", "cut": "1 of 2"}, "method": {"name": "a slab, for the crystal as relaxed in r²SCAN", "program": "our DFT code"}, "notes": ["The remaining notes are on the crystal's structure and ground state.", "Nd is calculated as trivalent, with its 4f electrons held in the core, so their moment and levels are left out. Its PAW file is pslibrary's, regenerated with an added f projector that was set by agreement with VASP.", "r²SCAN can choose the wrong magnetic order, or give one to a crystal that really has none."], "caution": "The crystal's structure or ground state is in some doubt; see the notes after the results.", "structure": {"cell": {"a": 10.313, "c": 6.507}, "sites": [["Nd", "6c", 0.158, 0.3762, 0], ["Fe", "2a", 0, 0, 0.319], ["Ga", "2b", "1/3", "2/3", 0.4186], ["Se", "2b", "1/3", "2/3", 0.7847], ["Se", "6c", 0.088, 0.5654, 0.2718], ["Se", "6c", 0.1019, 0.2365, 0.5787]], "relaxed_in": "r²SCAN", "starting_structure": "a measured one from the Crystallography Open Database"}, "ground_state": {"method": "r²SCAN", "program": "our DFT code", "energy_above_hull_meV_per_atom": 4, "magnetic_order_without_4f_moments": "antiferromagnetic", "kind_of_order_is_decided_in_this_method": false}, "notes_on_the_results": {"notes": ["The slab of (0 0 0 1) gave no values. A run needed more time or memory than it was given.", "The remaining notes are on the crystal's structure and ground state.", "The magnetic order is undecided, since the states that were compared may fill their orbitals differently.", "A distortion to a lower symmetry strains the crystal by up to 0.5% and shifts atoms by up to 0.04 Å, which is averaged out in the structure that is given.", "Without a U, the gap in r²SCAN of a compound with moments on an open d shell can be several times too narrow."]}, "run_times": {"this_calculation": ["The learned potential PET-OMat, first guess at the structure, which DFT may not use (48 atoms): 11 s on 4 vCPUs (AMD EPYC).", "The learned potential PET-OMat, screening and relaxations of candidate slabs, 4 runs (at most 96 atoms): from 2.3 min (1 face) to 6.2 min (8 faces) on 16 vCPUs (AMD EPYC), summing to 14 min.", "Our DFT code, r²SCAN single point, 15 runs (spin-polarised): from 70 s (48 atoms, 3 k-points, cell with vacuum) to 33 min (144 atoms, 6 k-points, cell with vacuum) on 16 vCPUs, summing to 2.6 h.", "Our DFT code, r²SCAN single point, 2 runs (spin-polarised): 37 min (48 atoms, 195 k-points) and 46 min (144 atoms, 15 k-points, cell with vacuum) on 32 vCPUs (Intel Xeon).", "Our DFT code, r²SCAN single point, out of memory, 2 runs (144 atoms, 24 k-points, spin-polarised, cell with vacuum): 16 to 31 s each on 16 vCPUs (Intel Xeon).", "Our DFT code, r²SCAN relaxation in a fixed cell, 4 runs (spin-polarised, cell with vacuum): from 5.4 min (48 atoms, 12 k-points, 6 steps) to 15 min (96 atoms, 8 k-points, 5 steps) on 16 vCPUs, summing to 44 min.", "Our DFT code, r²SCAN relaxation in a fixed cell (96 atoms, 12 k-points, spin-polarised, cell with vacuum, 7 steps): 15 min on 32 vCPUs (Intel Xeon).", "Our DFT code, r²SCAN single point with band energies, 4 runs (spin-polarised): from 52 s (24 atoms, 12 k-points, bands at 1 k-point) to 38 min (96 atoms, 15 k-points, bands at 17 k-points, cell with vacuum) on 16 vCPUs (Intel Xeon), summing to 74 min.", "Our DFT code, HSE06 single point with band energies, 2 runs (24 atoms, 12 k-points, spin-polarised): 17 min (bands at 1 k-point) and 22 min (bands at 2 k-points) on 32 vCPUs (Intel Xeon).", "Our DFT code, HSE06 single point, with its SCF unconverged, 2 runs (48 atoms, 6 k-points, spin-polarised, cell with vacuum): 32 to 63 min each on 32 vCPUs (Intel Xeon).", "Our DFT code, HSE06 single point (48 atoms, 3 k-points, spin-polarised, cell with vacuum): 2.5 h on 32 vCPUs (Intel Xeon).", "Together these used 282 vCPU-hours."]}}